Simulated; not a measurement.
{"material": "amorphous Zr₅₄La₃₈Ba₈ oxide", "nominal_atomic_percent": {"Ba": 2.93, "La": 13.92, "O": 63.37, "Zr": 19.78}, "how_its_cells_were_made": "The learned potential PET-MAD-S 1.6 cooled 6 melts of about 101 atoms (starting temperature 3800 to 4300 K) at 84 to 96 K/ps, with its pressure corrected to DFT's, to 45% of their starting temperature, and then to 300 K in a few ps. VASP, in r²SCAN+rVV10 without spin, then relaxed each glass's atoms and volume at 0 K. Springs kept the hot anions from pairing. So fast a quench leaves more disorder than a real glass has, and the composition may really crystallise or unmix.", "cells": 6, "density": {"method": "The volume that VASP's r²SCAN+rVV10 gave after the learned potential's quench.", "known_error": "It was 4% from the measured density (root mean square) in 45 oxide glasses and dense films.", "g_per_cm3": 5.72}, "thermal_conductivity": {"method": "Calculated by the harmonic theory of Allen and Feldman, in r²SCAN+rVV10 without spin, by our plane-wave PAW DFT code. That relaxed each cell's atoms again at its volume, to 0.003 eV/Å, and found its force constants by perturbation theory, at 500 eV and Γ. They were interpolated to 4×4×4 wavevectors, with the long-ranged forces of the Born charges. A mode's diffusivity sums its couplings to the others by the heat flux, and we gave that sum's delta function a Gaussian's standard deviation of 0.94 to 0.97 meV, which is four spacings of the lower half of the modes. The modes have Bose–Einstein statistics, and the structure is frozen at every temperature. Anharmonicity, the long free paths of sound waves, any electrons' heat and a film's interfaces are left out.", "known_error": "It usually reads low, and it failed its check on films. For about 55 bulk oxide glasses at room temperature, it gave a median 0.8 of the measured value, and 0.65 to 1.1 for eight in ten. About a quarter of those were measured as diffusivities, which we multiplied by our own heat capacities. For 19 oxide and nitride films the median was 0.8 too, but that range was 0.5 to 1.6, and it predicted the changes between one laboratory's films no better than assuming none. In–Zn and In–Ga–Zn oxides read 0.45 to 0.75, and no oxide of Hf or Zr could be checked. Other temperatures are nearly unchecked, and the cold values can be much lower still, as Si₃N₄'s was at 100 K.", "numerical_tests": "In tests on three to fourteen oxide cells each, other k-points, a higher cutoff or HSE06 moved the value at 300 K by under 2%. Twice the atoms moved Al₂O₃'s by 2%, and SiO₂'s by −1 ± 8%. VASP's force constants, with our own sum, agreed within 3% in two cells.", "cautions": ["Some of these results are doubtful; see the notes after them."], "at_300_k_w_per_m_k": 0.778, "its_standard_error_over_the_cells": 0.006, "by_cell_at_300_k_w_per_m_k": {"1": 0.778, "2": 0.757, "3": 0.795, "4": 0.787, "5": 0.782, "6": 0.767}, "thermal_diffusivity_at_300_k_mm2_per_s": 0.349, "by_temperature_w_per_m_k": {"100 K": 0.414, "150 K": 0.562, "200 K": 0.663, "250 K": 0.731, "300 K": 0.778, "400 K": 0.833, "500 K": 0.862, "600 K": 0.88}, "notes_on_the_results": {"cautions": ["In cell 2, some interpolated modes away from Γ are imaginary, and are left out."]}}, "minimum_thermal_conductivity": {"method": "Cahill and Pohl's formula, for comparison, with the speeds of sound from Voigt's averages of VASP's r²SCAN+rVV10 elastic constants. For those a learned potential proposed how the ions follow a strain.", "known_error": "For about 75 oxides and nitrides, the value at 300 K was a median 1.0 times the measured one, and 0.7 to 1.6 for eight in ten. Such cells' Young's moduli average about a fifth under the measured ones, so the speeds are probably a tenth low.", "longitudinal_and_transverse_speeds_km_per_s": [4.92, 2.54], "at_300_k_w_per_m_k": 0.83, "at_high_temperature_w_per_m_k": 0.92}, "thermodynamics": {"method": "Our harmonic sums over the same r²SCAN+rVV10 modes of our DFT code, at constant volume.", "known_error": "They weren't checked against measurements. They leave out anharmonicity, expansion, the glass transition and the configurational entropy.", "heat_capacity_j_per_g_k": {"100 K": 0.176, "150 K": 0.258, "200 K": 0.318, "250 K": 0.36, "300 K": 0.389, "400 K": 0.424, "500 K": 0.444, "600 K": 0.455}, "vibrational_entropy_at_300_k_j_per_k_and_mole_of_atoms": 22.6, "zero_point_energy_mev_per_atom": 58.9}, "vibrations": {"method": "Our sums over the same harmonic r²SCAN+rVV10 modes and Allen–Feldman diffusivities of our DFT code, with the cells pooled. A participation ratio is 1 where all atoms share a mode's energy equally.", "known_error": "They weren't checked against measurements. In four cells of various glasses, VASP's wavenumbers agreed within about 5 cm⁻¹ (root mean square). So small a cell describes the lowest band poorly, and overstates a localised mode's participation ratio.", "columns": ["per cent of the modes", "their mean diffusivity in mm²/s", "per cent of the conductivity at 300 K", "their mean participation ratio at Γ", "per cent of the infrared intensity at Γ, by the Born charges of every cell"], "by_wavenumber_per_cm": {"0 to 50": [2.4, 0.77, 6.7, 0.16, 0.3], "50 to 100": [9.3, 0.499, 16.3, 0.22, 1.2], "100 to 150": [10.9, 0.421, 15.8, 0.3, 3.1], "150 to 200": [9.8, 0.346, 11.4, 0.39, 5.5], "200 to 250": [9.4, 0.293, 8.9, 0.42, 8.5], "250 to 300": [9.4, 0.291, 8.4, 0.4, 14.4], "300 to 350": [8.7, 0.302, 7.7, 0.39, 17.8], "350 to 400": [7.8, 0.307, 6.6, 0.37, 15.0], "400 to 450": [7.3, 0.295, 5.5, 0.33, 9.8], "450 to 500": [6.9, 0.285, 4.6, 0.3, 9.5], "500 to 550": [5.7, 0.292, 3.6, 0.3, 6.8], "550 to 600": [3.6, 0.266, 1.9, 0.28, 3.8], "600 to 650": [2.6, 0.226, 1.0, 0.25, 1.5], "650 to 700": [2.9, 0.216, 1.0, 0.22, 1.1], "700 to 750": [2.3, 0.128, 0.4, 0.12, 1.1], "750 to 800": [0.8, 0.043, 0.0, 0.05, 0.5], "800 to 850": [0.1, 0.019, 0.0, 0.03, 0.0]}}, "dielectric_response": {"method": "Perturbation theory in r²SCAN+rVV10 by our DFT code, on a shifted 2×2×2 mesh, with the ions' part from the harmonic modes at Γ. One soft mode can dominate that part in a cell, so these are medians over every cell.", "known_error": "These weren't themselves checked against measurements. In 356 oxide cells both constants were a median 2% above those of a method in VASP, whose static constant erred by about 25% against measured oxides. That one was 1.6 to 1.8 times too high for five of nine films with much La or Zr, and only 0.4 to 0.6 of the four highest measured constants, those of Nb₂O₅, SrTa₂O₆, LaLuO₃ and a bismuth borate.", "electronic_dielectric_constant": 4.31, "static_dielectric_constant": 22.9, "mean_born_charges_e": {"Ba": 2.82, "La": 4.19, "O": -2.58, "Zr": 4.93}}, "run_times": ["r²SCAN+rVV10 relaxation, perturbation theory with a field and Allen–Feldman sums in our DFT code, 6 runs (101 atoms): 645 to 812 s each on 16 vCPUs (AMD EPYC)."]}